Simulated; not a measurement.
{"formula": "RbY(SeO3)Cl2", "space_group": "P-1", "property": "Seebeck coefficient against doping and temperature", "of": {"carriers": "electrons"}, "method": {"name": "Boltzmann equation at a constant relaxation time, on r²SCAN's bands with spin–orbit coupling", "program": "The DFT code and BoltzTraP2 26.3.1", "known_error": "In our only tests with gaps over 1 eV in r²SCAN, on three oxides and TiCoSb, whose gaps reach 2.2 eV, it fell short of all 14 measured coefficients, typically by a third. Our checks add no k-points between the lines that a note describes, so a value can occasionally be off by several times what they show, above all where many bands cross near an edge, as in a supercell."}, "notes": ["Each mass is that of one parabolic band with as many electrons and the same conductivity or Seebeck coefficient.", "While one sign of carrier conducts, the coefficient depends on how the relaxation time changes with energy, and not on its length. The second set of values has scattering in proportion to the density of states, which in doped crystals missed measurements by more, nearly always falling short, and sometimes had the wrong sign.", "Doping only moves the Fermi level in the static crystal's bands, which is crude at 10²¹ per cm³. Phonon drag and polarons are left out, and whether the crystal can be so doped or so heated isn't calculated.", "The remaining notes are on the crystal's structure and ground state.", "The gap in r²SCAN is typically 20 to 30% too narrow, by our tests."], "caution": "Some of these results are doubtful; see the notes after them.", "values": {"net_doping_per_cm3": [1e+18, 1e+19, 1e+20, 1e+21], "seebeck_coefficient_microvolt_per_K": {"300 K": [-747, -548, -350, -156], "600 K": [-794, -595, -397, -194], "900 K": [-809, -611, -412, -208]}, "seebeck_coefficient_with_scattering_by_density_of_states_microvolt_per_K": {"300 K": [-740, -542, -344, -158], "600 K": [-822, -623, -425, -230], "900 K": [-849, -651, -452, -251]}, "seebeck_coefficient_by_axis_microvolt_per_K": {"best conducting": {"300 K": [-735, -537, -339, -148], "600 K": [-793, -594, -396, -196], "900 K": [-811, -613, -414, -212]}, "second": {"300 K": [-764, -566, -367, -166], "600 K": [-796, -598, -398, -193], "900 K": [-808, -609, -410, -205]}, "third": {"300 K": [-683, -484, -288, -103], "600 K": [-731, -533, -334, -130], "900 K": [-749, -550, -351, -146]}}, "conductivity_over_relaxation_time_1e18_per_ohm_m_s": {"300 K": [0.0049, 0.049, 0.49, 5.2], "600 K": [0.0051, 0.051, 0.51, 5.1], "900 K": [0.005, 0.05, 0.5, 4.9]}, "conductivity_over_relaxation_time_by_axis_1e18_per_ohm_m_s": {"best conducting": {"300 K": [0.0084, 0.084, 0.84, 8.2], "600 K": [0.0083, 0.083, 0.83, 8.2], "900 K": [0.0081, 0.081, 0.81, 8.0]}, "second": {"300 K": [0.0062, 0.062, 0.63, 7.1], "600 K": [0.0069, 0.069, 0.7, 7.1], "900 K": [0.0067, 0.067, 0.67, 6.7]}, "third": {"300 K": [0.00015, 0.0015, 0.015, 0.11], "600 K": [9.6e-05, 0.00096, 0.0094, 0.078], "900 K": [7e-05, 0.0007, 0.0069, 0.059]}}, "fermi_level_above_the_conduction_band_bottom_eV": {"300 K": [-0.16, -0.1, -0.04, 0.04], "600 K": [-0.37, -0.25, -0.13, 0.01], "900 K": [-0.59, -0.41, -0.23, -0.03]}, "conductivity_mass_in_electron_masses": {"300 K": [5.7, 5.7, 5.7, 5.5], "600 K": [5.5, 5.5, 5.5, 5.5], "900 K": [5.7, 5.7, 5.7, 5.7]}, "seebeck_mass_in_electron_masses": {"300 K": [7.1, 7.1, 7.1, 6.5], "600 K": [5.1, 5.1, 5.1, 4.6], "900 K": [3.9, 3.8, 3.8, 3.4]}, "highest_power_factor_over_relaxation_time_1e10_W_per_m_K2_s": {"300 K": 13, "600 K": 19, "900 K": 21}, "doping_at_that_power_factor_per_cm3": {"300 K": 1e+21, "600 K": 1e+21, "900 K": 1e+21}, "seebeck_coefficient_at_that_power_factor_microvolt_per_K": {"300 K": -156, "600 K": -194, "900 K": -208}, "gap_of_these_bands_eV": 4.92}, "structure": {"cell": {"a": 6.585, "b": 6.991, "c": 8.833, "alpha": 80.98, "beta": 74.71, "gamma": 88.88}, "sites": [["Rb", "2i", 0.2349, 0.2188, 0.3847], ["Y", "2i", 0.1399, 0.7529, 0.9804], ["Se", "2i", 0.3689, 0.2601, 0.9117], ["Cl", "2i", 0.1048, 0.6875, 0.2889], ["Cl", "2i", 0.2438, 0.8293, 0.6654], ["O", "2i", 0.1829, 0.0765, 0.985], ["O", "2i", 0.1858, 0.4301, 0.9708], ["O", "2i", 0.4969, 0.7592, 0.9499]], "relaxed_in": "r²SCAN", "starting_structure": "a calculated one from the Materials Cloud three-dimensional crystals database, as copied in the data set Massive Atomic Diversity"}, "ground_state": {"method": "r²SCAN", "program": "dft", "energy_above_hull_meV_per_atom": 0, "magnetic_order": "none"}, "notes_on_the_results": {"notes": ["The electrons are so heavy that they may hop rather than move in bands, which the calculation assumes.", "The bands have a gap of 4.92 eV, against a gap of 4.93 eV without spin–orbit coupling.", "Within 0.3 eV of their bottom, the conduction bands have minima at the zone-boundary point k = (0.5, 0, 0.5) (one valley) and at the zone-boundary point k = (0, 0.5, 0.5) (one valley, 0.10 eV higher). Here k is in the reciprocal axes of the conventional cell. Valleys with a barrier of under 15 meV between them count as one. Where two bands cross, the interpolation can make the crossing look like a valley.", "The sums count the calculated bands' states within 1.2 eV of the band edges, with BoltzTraP2's limit on the Fermi function's argument (fd._FD_XMAX) set to 60. For the second set, our script finds the mean squared velocity at each energy in bins of 0.005 meV, on up to eight randomly shifted k-meshes.", "BoltzTraP2 interpolated the bands from 731 k-points that symmetry leaves distinct, and misses further points near the edges by about 2 meV. The crystal's lattice planes lie up to 8.4 Å apart, so each k-point near a band edge was put on a line of 16 across the zone, at right angles to those planes. As a check, the sums were repeated with lines of half as many, and with a Fourier series that is smoother from one line to the next, each time with other random shifts. That changes the given tables of Seebeck coefficients and conductivities by 1% or less, with a coefficient's size taken as at least 86 μV/K and at most 500.", "The values without an axis are for grains of all orientations side by side. In so low a symmetry the axes are the conductivity's principal ones, which are found anew at each doping and temperature. It can conduct under 5% as well along the third as it does at best, so the coefficient there is of little use.", "The highest power factor is sought among the dopings of 10¹⁷ to 10²¹ per cm³ that give the coefficient the carriers' own sign, and leave the Fermi level within 0.5 eV of the gap. At 300, 600 and 900 K it is still rising at one of those limits."]}, "run_times": {"this_property": ["r²SCAN+SOC single point with band energies, 3 runs (16 atoms, 30 k-points): from 30 s (bands at 61 k-points) to 93 s (bands at 152 k-points) on 16 vCPUs (Intel Xeon), summing to 3.5 min.", "r²SCAN+SOC single point with band energies, 2 runs (16 atoms, 30 k-points, bands at 206 k-points): 87 s to 2.2 min each on 16 vCPUs (Intel Xeon).", "BoltzTraP2, band interpolation and Boltzmann transport, 3 runs (16 atoms, 19 bands): from 20 s (367 irreducible k-points) to 32 s (731 irreducible k-points) on 4 vCPUs (Intel Xeon), summing to 83 s.", "BoltzTraP2, band interpolation and search for valleys (16 atoms, 19 bands, 325 irreducible k-points): 2 s on 4 vCPUs (AMD EPYC).", "Together these used 2.0 vCPU-hours."]}}